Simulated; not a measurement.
{"formula": "Cu5Ga6", "space_group": "Immm", "property": "Bader charges", "method": {"name": "r²SCAN, with Bader's analysis of the density", "program": "our DFT code", "known_error": "In our tests on over 100 crystals, our DFT code's and VASP's mean charges of an element differed by 0.01 e in the median, and by about 0.3 e at most, in perchlorates, where our DFT code's match a calculation with all the electrons."}, "notes": ["Sites are numbered by element in the order of the structure's list, and are given only where an element's atoms differ by 0.05 e or more.", "A Bader charge is not an oxidation state: in a salt it's usually smaller, and in an alloy it also counts how the atoms share the space.", "Our own script averages the atoms' charges, and gives any maximum of the density on a bond between two like atoms of a non-metal or metalloid to those atoms.", "Electrons between the atoms, as in an electride, count as an atom's unless the density has a maximum there."], "values": {"mean_charges_e": {"Cu": -0.17, "Ga": 0.14}, "charges_of_unlike_sites_e": {"Cu1": -0.28, "Cu2": -0.24, "Cu3": -0.04}, "mean_basin_volumes_Å3": {"Cu": 12.9, "Ga": 15.0}}, "structure": {"cell": {"a": 4.2, "b": 5.776, "c": 12.753}, "sites": [["Cu", "2a", 0, 0, 0], ["Cu", "4i", 0, 0, 0.3237], ["Cu", "4j", 0.5, 0, 0.164], ["Ga", "4h", 0, 0.2276, 0.5], ["Ga", "8l", 0, 0.2625, 0.1577]], "relaxed_in": "r²SCAN", "starting_structure": "a calculated one from the Alexandria database"}, "ground_state": {"method": "r²SCAN", "program": "our DFT code", "energy_above_hull_meV_per_atom": 112, "magnetic_order": "none"}, "run_times": {"this_property": ["Our DFT code, r²SCAN single point with Bader charges (11 atoms, 560 k-points): 38 s on 4 vCPUs (AMD EPYC)."]}}